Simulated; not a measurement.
{"formula": "Y2Cu2P3", "space_group": "C2/m", "property": "plasma frequency and Fermi velocity", "method": {"name": "r²SCAN", "program": "The DFT code and BoltzTraP2 26.3.1", "known_error": "In our tests on 28 metals, its plasma frequencies missed the measured ones by 13% in the median and were mostly too high, most of all in the magnets Fe and FeSn, at 1.7 and 2.6 times the measured."}, "notes": ["BoltzTraP2 interpolated the bands from 13707 irreducible k-points. The sums over the Fermi surface are at 300 K, without spin–orbit coupling. The plasma frequency is Drude's, unscreened. All electrons are taken to have one mean free path λ, which isn't calculated. Correlations that make electrons heavier are left out."], "caution": "Some of these results are doubtful; see the notes after them.", "structure": {"cell": {"a": 14.499, "b": 3.943, "c": 10.877, "beta": 126.15}, "sites": [["Y", "4i", 0.1071, 0, 0.4422], ["Y", "4i", 0.2375, 0, 0.8422], ["Cu", "4i", 0.0858, 0, 0.1511], ["Cu", "4i", 0.4529, 0, 0.1816], ["P", "4i", 0.1133, 0, 0.9619], ["P", "4i", 0.3414, 0, 0.6927], ["P", "4i", 0.4242, 0, 0.3767]], "relaxed_in": "r²SCAN", "starting_structure": "a calculated one from the Alexandria database"}, "values": {"plasma_frequency_eV": 0.8, "rms_fermi_velocity_1e5_m_per_s": 3.09, "resistivity_times_mean_free_path_1e-16_ohm_m2": 253, "lowest_plasma_frequency_eV": 0.65, "highest_plasma_frequency_eV": 1.0, "resistivity_times_mean_free_path_along_best_axis_1e-16_ohm_m2": 172, "resistivity_times_mean_free_path_along_worst_axis_1e-16_ohm_m2": 357}, "ground_state": {"method": "r²SCAN", "program": "dft", "energy_above_hull_meV_per_atom": 35, "magnetic_order": "none"}, "notes_on_the_results": {"notes": ["The plasma frequency is 1.00 eV along b, 0.70 at 19° from the normal to the ab plane and 0.65 at 19° from a, with a root mean square of 0.80. On their own k-mesh, these sums have 0.046 states per eV and atom at the Fermi level.", "The resistivity times λ is 172 × 10⁻¹⁶ Ω m² along b, 307 at 20° from the normal to the ab plane and 357 at 2° from [10−1], with a harmonic mean of 253.", "In this method it has few carriers, whose number rests on a slight overlap of the bands, so these figures are only rough.", "The remaining notes are on the crystal's structure and ground state.", "The ground state's bands, in r²SCAN, touch or overlap only slightly, and that functional can close a real gap."]}, "run_times": {"this_property": ["r²SCAN single point with band energies, 27 runs (14 atoms, 180 k-points): from 10 s (bands at 88 k-points) to 57 s (bands at 1,142 k-points) on 16 vCPUs (AMD EPYC), summing to 15 min.", "BoltzTraP2, band interpolation and Boltzmann transport, 4 runs (14 atoms, 4 bands): from 3 s (88 irreducible k-points) to 18 s (1,760 irreducible k-points) on 4 vCPUs (AMD EPYC), summing to 28 s.", "BoltzTraP2, band interpolation and Boltzmann transport, 2 runs (14 atoms, 4 bands): 58 s (4,912 irreducible k-points) and 11 min (13,707 irreducible k-points) on 32 vCPUs.", "Together these used 10 vCPU-hours."]}}